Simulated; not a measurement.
{"formula": "PbTm2Se4", "space_group": "Pnma", "property": "refractive index and optical absorption", "method": {"name": "r²SCAN+rVV10 by independent particles, moved to HSE06's gap, without excitons, local fields, phonons or spin–orbit coupling", "program": "our DFT code", "known_error": "We have no test with 4f electrons held in the core, and in our tests on 54 other crystals with direct gaps over 1.2 eV, it missed the refractive index measured below the gap by 3% on average."}, "notes": ["If p, d or f levels of Pb form a band edge, spin–orbit coupling mixes them, which can brighten a weak or forbidden transition, though not one that parity forbids, and can shrink the spread between polarisations. The 4f electrons of Tm are held in the core, so every transition from or to them is missing, and the real crystal can absorb light below these onsets.", "The onsets share the error of HSE06's gap. In our tests on 56 compounds of Tl, Pb or Bi, HSE06 without spin–orbit coupling missed the measured gap by 0.5 eV on average, and was usually too wide.", "The remaining notes are on the crystal's structure and ground state.", "Tm is calculated as trivalent, with its 4f electrons held in the core, so their moment and levels are left out. Its PAW file is pslibrary's, regenerated with an added f projector that was set by agreement with VASP.", "Tm's empty 4f level may really lie below the conduction band, and narrow the gap.", "The gap in r²SCAN+rVV10 is usually too narrow, unless a real 4f level lies inside it.", "With spin–orbit coupling a gap in r²SCAN+rVV10 is usually too narrow, so it needn't be nearer the real one than the gap without.", "The ground state's values with spin–orbit coupling are our DFT code's without it, plus the changes that VASP finds in r²SCAN, since our DFT code can't add it with our PAW files that hold 4f electrons in the core."], "caution": "Some of these results are doubtful; see the notes after them.", "values": {"refractive_index_at_long_wavelengths": 2.82, "electronic_permittivity": 7.96, "refractive_index_at_589_nm": 3.1, "refractive_index_at_589_nm_by_polarisation": {"along a": 3.09, "along b": 3.1, "along c": 3.1}, "birefringence_at_long_wavelengths": 0.021, "birefringence_at_589_nm": 0.012, "abbe_number": null, "onset_of_direct_absorption_at_1_per_μm_eV": 3.05, "onset_above_band_gap_eV": 0.42, "onset_of_direct_absorption_at_10_per_μm_eV": 3.29, "direct_absorption_at_589_nm_per_μm": 0, "efficiency_of_an_ideal_solar_cell_0.5_μm_thick_by_direct_absorption_percent": 3.8}, "structure": {"cell": {"a": 12.407, "b": 4.048, "c": 14.78}, "sites": [["Pb", "4c", 0.2228, 0.25, 0.1686], ["Tm", "4c", 0.0578, 0.25, 0.3917], ["Tm", "4c", 0.0829, 0.25, 0.9021], ["Se", "4c", 0.0921, 0.25, 0.5769], ["Se", "4c", 0.2943, 0.25, 0.832], ["Se", "4c", 0.3715, 0.25, 0.5288], ["Se", "4c", 0.4798, 0.25, 0.2865]], "relaxed_in": "r²SCAN+rVV10", "starting_structure": "a calculated one from the Materials Project"}, "ground_state": {"method": "r²SCAN+rVV10", "program": "our DFT code", "energy_above_hull_meV_per_atom": 7, "magnetic_order_without_4f_moments": "none"}, "notes_on_the_results": {"notes": ["Every transition is moved up by 0.41 eV, which makes the least direct gap 2.66 eV, as in HSE06. The band gap in HSE06 is 2.63 eV, and without phonons nothing is absorbed between the two.", "The transition across r²SCAN+rVV10's least direct gap, at Γ, is forbidden or nearly so: its Kane energy 2|p|²/m is under 0.01 eV. The first transition at that point whose mean Kane energy is 1 eV or more lies 0.46 eV higher.", "Direct absorption that is under 1 per μm, but can still matter in a thick piece, begins at the least direct gap of 2.66 eV.", "Some polarisation reaches 1 per μm at 3.02 eV, and at 3.14 eV all of them do, a spread of 0.11 eV. By axis, it is first reached at 3.04 eV along a, 3.14 eV along b and 3.02 eV along c.", "Up to 10 eV, the mean ε₂, smoothed by 0.1 eV, has a peak of 18 at 4.4 eV.", "The mean index rises by 0.2597 from 656 to 486 nm, for an Abbe number of 8.1, which doesn't count, since the crystal absorbs at or near those wavelengths.", "Sunlight (AM1.5G) offers 4.7 mA/cm² above the band gap of 2.63 eV, of which a film 500 nm thick on a mirror, with no reflection at its front, absorbs 1.8. With only the radiative loss of a perfect absorber with that gap, a film's efficiency would be 3.8%.", "Spin–orbit coupling, which is left out, narrows the least direct gap by an estimated 0.28 eV, and may move the onsets by as much. A solar cell's efficiency could be far from this one.", "The remaining notes are on the crystal's structure and ground state.", "Learned potentials relaxed some other structures of this formula and put them higher, and DFT didn't calculate them, so one may still be lower.", "The ground state's band edges weren't searched for again with spin–orbit coupling, so its gap with that may be too wide."]}, "run_times": {"this_property": ["Our DFT code, HSE06 single point with band energies (28 atoms, 12 k-points, bands at 5 k-points): 7.4 min on 32 vCPUs (AMD EPYC).", "Our DFT code, r²SCAN+rVV10 single point with independent-particle optics (28 atoms, 24 k-points, 373 bands, k·p interpolation between the k-points): 5.7 min on 4 vCPUs (AMD EPYC).", "Our DFT code, r²SCAN+rVV10 single point with independent-particle optics (28 atoms, 24 k-points, 1 k-point for the optics, 90 empty bands): 48 s on 16 vCPUs (AMD EPYC).", "Together these used 4.5 vCPU-hours."]}}